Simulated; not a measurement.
{"formula": "Cs2Na3H5", "space_group": "C2/m", "property": "orbital make-up of the electronic states", "method": {"name": "r²SCAN, with Löwdin's projections of the states", "program": "our DFT code", "known_error": "In our tests on 61 crystals, our DFT code and VASP agreed within 0.05 eV on a centre and 1 point on a share nine times in ten, but another choice of orbitals often changes a share by 10 to 60% of itself, and typically moves a centre by 0.1 eV, or by 0.3 for an early metal's d and 0.7 for a metal's p."}, "notes": ["Our DFT code projects the states on free atoms' orbitals, made orthogonal by Löwdin's method, and our own script averages over energy, so counts and shares are approximate.", "A shell's centre is the mean energy of the middle 80% of its filled states, over all its element's atoms, and its marks are the means around their 10% and 90% points. Its count includes its share of the bonds, so a formally empty shell has one too.", "Energies are from the valence-band top, and states are counted down to −12 eV, or −17 for Cs 5p. A shell may have gaps between its marks, so its centre is a mean and needn't be a level. Weight in a distant band can pull a mark far out, and the centre too.", "The shares of the highest filled and the lowest empty state are means over any states that are degenerate with them. Those within 0.3 eV can differ, since a flatter band nearby can outweigh that state.", "The empty d shell of Cs isn't projected on, so the other atoms' shares take in part of that weight.", "These states are calculated without spin–orbit coupling, which would split Cs 5p.", "The remaining notes are on the crystal's structure and ground state.", "The gap in r²SCAN is typically 20 to 30% too narrow, by our tests."], "caution": "Some of these results are doubtful; see the notes after them.", "structure": {"cell": {"a": 13.589, "b": 3.945, "c": 9.084, "beta": 117.83}, "sites": [["Cs", "4i", 0.1859, 0, 0.7461], ["Na", "2a", 0, 0, 0], ["Na", "4i", 0.4323, 0, 0.6797], ["H", "2d", 0, 0.5, 0.5], ["H", "4i", 0.1388, 0, 0.2983], ["H", "4i", 0.4105, 0, 0.0732]], "relaxed_in": "r²SCAN", "starting_structure": "a calculated one from the Alexandria database"}, "values": {"filled_shells": {"Cs 5p": {"electrons_per_atom": 6.0, "centre_eV": -8.01, "lower_mark_eV": -8.4, "upper_mark_eV": -7.7}, "H 1s": {"electrons_per_atom": 1.6, "centre_eV": -0.63, "lower_mark_eV": -1.5, "upper_mark_eV": -0.1}}, "shares_within_0.3_eV_of_the_valence_band_top_percent": {"H 1s": 90, "the rest": 10}, "shares_within_0.3_eV_of_the_conduction_band_bottom_percent": {"H 1s": 3, "the rest": 97}, "shares_of_the_highest_filled_state_percent": {"H 1s": 93, "the rest": 7}, "shares_of_the_lowest_empty_state_percent": {"the rest": 100}}, "ground_state": {"method": "r²SCAN", "program": "our DFT code", "energy_above_hull_meV_per_atom": 32, "magnetic_order": "none"}, "notes_on_the_results": {"notes": ["The highest energy at which Cs 5p holds most of the states is −7.46 eV, and the next band begins 4.95 eV above that.", "The rest of the states lies in shells that aren't named, such as most elements' outer s, or in no orbital, as between the atoms. At the conduction-band bottom it is so large that the named shells are a poor description. Most metals' empty p shells aren't projected on, so their neighbours' counts and shares take in part of that weight."]}, "run_times": {"this_property": ["Our DFT code, r²SCAN single point with density of states (10 atoms, 7×7×7 k-mesh, 15×15×15 k-mesh for the density of states): 19 s on 16 vCPUs (AMD EPYC)."]}}